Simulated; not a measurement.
{"series": "on several surfaces: first AlMe₂(OiPr) monomer binds at X–H and loses Me as CH₄; and in this step the grafted group's OiPr gives a hydrogen to the central atom and leaves", "what_changes": "the surface", "about": "These values are gathered from the members' own records, and the series may have further members that aren't given here. A pair of members is compared in the methods that have both. The methods disagree on it if two put it in opposite orders, each by more than any stated margin, and it's otherwise too close to tell if one is within that margin. Signs are counted likewise. A percentage is null where the mean size is within the margin. Agreement between methods doesn't show that they're right.", "quantities": [{"quantity": "the barrier from the lowest earlier minimum on the surface to the saddle, in eV"}, {"quantity": "the largest rise on the whole way from the reactants to the products, any desorption included, in eV", "methods_and_checks": [{"for": ["hydroxylated α-Al₂O₃(0001), with 15.3 bridging OH per nm²"], "about": "Plane-wave PAW DFT on slabs in the DFT code, with no zero-point terms. A learned potential proposed the structures, r²SCAN+rVV10 converged them, and any other method is a single point on those. This sort of step hasn't been checked against measurements. Where 17 of our saddles' energies from the gas were set against experiments, mostly for small molecules on silicon and metals, r²SCAN+rVV10 was off by 0.38 eV on average (70% of their mean size), and too low in 16. On the same structures the error was 0.30 eV (55%) in rev-vdW-DF2, 0.28 eV (51%) in RPBE. RPBE has no dispersion term, so can put a state that dispersion binds, as it does a large adsorbed molecule, far too high. The methods' agreement is therefore also counted without it."}, {"for": ["α-cristobalite SiO₂(101) with 4.9 single silanols per nm²"], "about": "Plane-wave PAW DFT on slabs in the DFT code, with no zero-point terms. A learned potential proposed the structures, r²SCAN+rVV10 converged them, and any other method is a single point on those. This sort of step hasn't been checked against measurements. Where 17 of our saddles' energies from the gas were set against experiments, mostly for small molecules on silicon and metals, r²SCAN+rVV10 was off by 0.38 eV on average (70% of their mean size), and too low in 16. On the same structures the error was 0.30 eV (55%) in rev-vdW-DF2, 0.28 eV (51%) in RPBE. RPBE has no dispersion term, so can put a state that dispersion binds, as it does a large adsorbed molecule, far too high. The methods' agreement is therefore also counted without it. A value “on a cluster” is a hybrid's on the slab, corrected to the named method on a cluster that is cut from it, and so isn't independent of that hybrid's."}], "members": [{"member": "hydroxylated α-Al₂O₃(0001), with 15.3 bridging OH per nm²", "note": "Its own record lists a doubt.", "r²SCAN+rVV10": 2.55, "HSE06-D3(BJ)": 2.54, "rev-vdW-DF2": 2.35, "RPBE": 2.32, "ωB97M-V": 2.53}, {"member": "α-cristobalite SiO₂(101) with 4.9 single silanols per nm²", "note": "Its own record lists a doubt.", "r²SCAN+rVV10": 2.73, "CCSD(T) on a cluster": 2.76, "HSE06-D3(BJ)": 2.69, "rev-vdW-DF2": 2.54, "RPBE": 2.11, "ωB97M-V": 2.71}], "agreement": {"margin": 0.03, "all methods but RPBE and CCSD(T) on a cluster": {"on_each_member's_sign": {"agree": 2, "disagree": 0}, "on_each_pair's_order": {"agree": 1, "disagree": 0}}, "all methods": {"on_each_member's_sign": {"agree": 2, "disagree": 0}, "on_each_pair's_order": {"agree": 0, "disagree": 1}}, "HSE06-D3(BJ) against r²SCAN+rVV10": {"on_each_member's_sign": {"agree": 2, "disagree": 0}, "on_each_pair's_order": {"agree": 1, "disagree": 0}, "mean_difference": -0.025, "mean_absolute_difference_as_percent_of_the_mean_size": 0.9, "mean_absolute_difference_in_changes_between_members_as_percent_of_their_mean_size": 16.7}, "rev-vdW-DF2 against r²SCAN+rVV10": {"on_each_member's_sign": {"agree": 2, "disagree": 0}, "on_each_pair's_order": {"agree": 1, "disagree": 0}, "mean_difference": -0.195, "mean_absolute_difference_as_percent_of_the_mean_size": 7.4, "mean_absolute_difference_in_changes_between_members_as_percent_of_their_mean_size": 5.6}, "ωB97M-V against r²SCAN+rVV10": {"on_each_member's_sign": {"agree": 2, "disagree": 0}, "on_each_pair's_order": {"agree": 1, "disagree": 0}, "mean_difference": -0.02, "mean_absolute_difference_as_percent_of_the_mean_size": 0.8, "mean_absolute_difference_in_changes_between_members_as_percent_of_their_mean_size": 0.0}, "RPBE against r²SCAN+rVV10": {"on_each_member's_sign": {"agree": 2, "disagree": 0}, "on_each_pair's_order": {"agree": 0, "disagree": 1}, "mean_difference": -0.425, "mean_absolute_difference_as_percent_of_the_mean_size": 16.1, "mean_absolute_difference_in_changes_between_members_as_percent_of_their_mean_size": 216.7}}}, {"quantity": "the reaction energy, in eV", "methods_and_checks": [{"for": ["hydroxylated α-Al₂O₃(0001), with 15.3 bridging OH per nm²"], "about": "Plane-wave PAW DFT on slabs in the DFT code, with no zero-point terms. A learned potential proposed the structures, r²SCAN+rVV10 converged them, and any other method is a single point on those. This sort of step hasn't been checked against measurements. Where 17 of our saddles' energies from the gas were set against experiments, mostly for small molecules on silicon and metals, r²SCAN+rVV10 was off by 0.38 eV on average (70% of their mean size), and too low in 16. On the same structures the error was 0.30 eV (55%) in rev-vdW-DF2, 0.28 eV (51%) in RPBE. RPBE has no dispersion term, so can put a state that dispersion binds, as it does a large adsorbed molecule, far too high. The methods' agreement is therefore also counted without it."}, {"for": ["α-cristobalite SiO₂(101) with 4.9 single silanols per nm²"], "about": "Plane-wave PAW DFT on slabs in the DFT code, with no zero-point terms. A learned potential proposed the structures, r²SCAN+rVV10 converged them, and any other method is a single point on those. This sort of step hasn't been checked against measurements. Where 17 of our saddles' energies from the gas were set against experiments, mostly for small molecules on silicon and metals, r²SCAN+rVV10 was off by 0.38 eV on average (70% of their mean size), and too low in 16. On the same structures the error was 0.30 eV (55%) in rev-vdW-DF2, 0.28 eV (51%) in RPBE. RPBE has no dispersion term, so can put a state that dispersion binds, as it does a large adsorbed molecule, far too high. The methods' agreement is therefore also counted without it. A value “on a cluster” is a hybrid's on the slab, corrected to the named method on a cluster that is cut from it, and so isn't independent of that hybrid's."}], "members": [{"member": "hydroxylated α-Al₂O₃(0001), with 15.3 bridging OH per nm²", "note": "Its own record lists a doubt.", "r²SCAN+rVV10": 2.55, "HSE06-D3(BJ)": 2.54, "rev-vdW-DF2": 2.35, "RPBE": 1.62, "ωB97M-V": 2.53}, {"member": "α-cristobalite SiO₂(101) with 4.9 single silanols per nm²", "note": "Its own record lists a doubt.", "r²SCAN+rVV10": 2.59, "HSE06-D3(BJ)": 2.56, "rev-vdW-DF2": 2.38, "RPBE": 1.65, "ωB97M-V": 2.56}], "agreement": {"margin": 0.03, "all methods but RPBE": {"on_each_member's_sign": {"agree": 2, "disagree": 0}, "on_each_pair's_order": {"agree": 0, "disagree": 0, "too_close_to_tell": 1}}, "all methods": {"on_each_member's_sign": {"agree": 2, "disagree": 0}, "on_each_pair's_order": {"agree": 0, "disagree": 0, "too_close_to_tell": 1}}, "HSE06-D3(BJ) against r²SCAN+rVV10": {"on_each_member's_sign": {"agree": 2, "disagree": 0}, "on_each_pair's_order": {"agree": 0, "disagree": 0, "too_close_to_tell": 1}, "mean_difference": -0.02, "mean_absolute_difference_as_percent_of_the_mean_size": 0.8, "mean_absolute_difference_in_changes_between_members_as_percent_of_their_mean_size": 50.0}, "rev-vdW-DF2 against r²SCAN+rVV10": {"on_each_member's_sign": {"agree": 2, "disagree": 0}, "on_each_pair's_order": {"agree": 0, "disagree": 0, "too_close_to_tell": 1}, "mean_difference": -0.205, "mean_absolute_difference_as_percent_of_the_mean_size": 8.0, "mean_absolute_difference_in_changes_between_members_as_percent_of_their_mean_size": 25.0}, "ωB97M-V against r²SCAN+rVV10": {"on_each_member's_sign": {"agree": 2, "disagree": 0}, "on_each_pair's_order": {"agree": 0, "disagree": 0, "too_close_to_tell": 1}, "mean_difference": -0.025, "mean_absolute_difference_as_percent_of_the_mean_size": 1.0, "mean_absolute_difference_in_changes_between_members_as_percent_of_their_mean_size": 25.0}, "RPBE against r²SCAN+rVV10": {"on_each_member's_sign": {"agree": 2, "disagree": 0}, "on_each_pair's_order": {"agree": 0, "disagree": 0, "too_close_to_tell": 1}, "mean_difference": -0.935, "mean_absolute_difference_as_percent_of_the_mean_size": 36.4, "mean_absolute_difference_in_changes_between_members_as_percent_of_their_mean_size": 25.0}}}]}